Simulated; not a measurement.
{"formula": "Rb2PbZr3O8", "space_group": "R3m", "property": "refractive index and optical absorption", "method": {"name": "r²SCAN by independent particles, moved to HSE06's gap, without excitons, local fields, phonons or spin–orbit coupling", "program": "dft", "known_error": "In our tests on 54 crystals with direct gaps over 1.2 eV, it missed the refractive index measured below the gap by 3% on average, while Abbe numbers were about a quarter too high, and absorption near the edge was often only half the measured."}, "notes": ["If p, d or f levels of Pb form a band edge, spin–orbit coupling mixes them, which can shrink the spread between polarisations.", "The onsets share the error of HSE06's gap. In our tests on 56 compounds of Tl, Pb or Bi, HSE06 without spin–orbit coupling missed the measured gap by 0.5 eV on average, and was usually too wide.", "Coordinates of k are in the reciprocal axes of the conventional cell.", "The remaining notes are on the crystal's structure and ground state.", "The gap in r²SCAN is typically 20 to 30% too narrow, by our tests.", "With spin–orbit coupling a gap in r²SCAN is usually too narrow, so it needn't be nearer the real one than the gap without."], "caution": "Some of these results are doubtful; see the notes after them.", "values": {"refractive_index_at_long_wavelengths": 1.93, "electronic_permittivity": 3.71, "refractive_index_at_589_nm": 1.97, "refractive_index_at_589_nm_by_polarisation": {"across c": 2.02, "along c": 1.87}, "birefringence_at_long_wavelengths": 0.134, "birefringence_at_589_nm": 0.146, "abbe_number": 28, "onset_of_direct_absorption_at_1_per_μm_eV": 4.9, "onset_above_band_gap_eV": 0.04, "onset_of_direct_absorption_at_10_per_μm_eV": 5.09, "direct_absorption_at_589_nm_per_μm": 0, "efficiency_of_an_ideal_solar_cell_0.5_μm_thick_by_direct_absorption_percent": 0.0}, "structure": {"cell": {"a": 6.508, "c": 20.441}, "sites": [["Rb", "3a", 0, 0, 0], ["Rb", "3a", 0, 0, 0.3654], ["Pb", "3a", 0, 0, 0.6029], ["Zr", "9b", 0.1696, 0.8304, 0.8308], ["O", "3a", 0, 0, 0.2206], ["O", "3a", 0, 0, 0.7841], ["O", "9b", 0.1469, 0.8531, 0.1142], ["O", "9b", 0.1766, 0.8234, 0.5541]], "relaxed_in": "r²SCAN", "starting_structure": "a calculated one from the Alexandria database"}, "ground_state": {"method": "r²SCAN", "program": "dft", "energy_above_hull_meV_per_atom": 61, "magnetic_order": "none"}, "notes_on_the_results": {"notes": ["Every transition is moved up by 0.70 eV, which makes the least direct gap 4.88 eV, as in HSE06. That is also its band gap, to within 0.02 eV.", "The transition across r²SCAN's least direct gap, at the zone-boundary point k = (0, 0, 1.5), is allowed: its Kane energy 2|p|²/m is 1.63 eV, as a mean over polarisations (0.00 across c and 4.9 along c).", "Some polarisation reaches 1 per μm at 4.88 eV, and at 5.03 eV all of them do, a spread of 0.15 eV. By axis, it is first reached at 5.03 eV across c and 4.88 eV along c.", "Up to 12 eV, the mean ε₂, smoothed by 0.1 eV, has peaks of 5.7 at 6.4 eV, 5.8 at 6.9 eV, 3.6 at 8.4 eV and 4.0 at 11.7 eV.", "Spin–orbit coupling, which is left out, narrows the least direct gap by 0.21 eV, and may move the onsets by as much."]}, "run_times": {"this_property": ["HSE06 single point with band energies (14 atoms, 25 k-points, bands at 6 k-points): 21 s on 16 vCPUs (Intel Xeon).", "r²SCAN single point with independent-particle optics (14 atoms, 108 k-points, 123 bands, k·p interpolation between the k-points): 88 s on 4 vCPUs (Intel Xeon).", "r²SCAN single point with independent-particle optics (14 atoms, 108 k-points, 1 k-point for the optics, 43 empty bands): 35 s on 4 vCPUs (Intel Xeon).", "Together these used 14 vCPU-minutes."]}}